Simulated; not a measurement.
{"formula": "Ga2S3", "space_group": "R-3m", "property": "Seebeck coefficient against doping and temperature", "of": {"carriers": "electrons"}, "method": {"name": "Boltzmann equation at a constant relaxation time, on HSE06's bands with spin–orbit coupling", "program": "The DFT code and BoltzTraP2 26.3.1", "known_error": "In our tests on 16 doped crystals with gaps under 1 eV in r²SCAN, it missed 66 measured coefficients by 20 μV/K in the median, and nine in ten by under 70. Our tests had bands that were fitted to HSE06's levels at fewer k-points. Our checks add no k-points between the lines that a note describes, so a value can occasionally be off by several times what they show, above all where many bands cross near an edge, as in a supercell."}, "notes": ["Each mass is that of one parabolic band with as many electrons and the same conductivity or Seebeck coefficient. Those are of the electrons alone, and count the undoped crystal's own among them.", "The values without an axis are for grains of all orientations side by side.", "While one sign of carrier conducts, the coefficient depends on how the relaxation time changes with energy, and not on its length. The second set of values has scattering in proportion to the density of states, which in doped crystals missed measurements by more, nearly always falling short, and sometimes had the wrong sign.", "The highest power factor is sought among the dopings of 10¹⁷ to 10²¹ per cm³ that give the coefficient the carriers' own sign, and leave the Fermi level within 0.5 eV of the gap.", "Doping only moves the Fermi level in the static crystal's bands, which is crude at 10²¹ per cm³. Phonon drag and polarons are left out, and whether the crystal can be so doped or so heated isn't calculated."], "caution": "Some of these results are doubtful; see the notes after them.", "structure": {"cell": {"a": 3.527, "c": 26.258}, "sites": [["Ga", "6c", 0, 0, 0.3979], ["S", "3a", 0, 0, 0], ["S", "6c", 0, 0, 0.2256]], "relaxed_in": "r²SCAN+rVV10", "starting_structure": "a calculated one from the Materials Cloud three-dimensional crystals database, as copied in the data set Massive Atomic Diversity"}, "values": {"net_doping_per_cm3": [1e+18, 1e+19, 1e+20, 1e+21], "seebeck_coefficient_microvolt_per_K": {"300 K": [-433, -240, -85, -27], "600 K": [-526, -330, -152, -50], "900 K": [-512, -387, -202, -72]}, "seebeck_coefficient_with_scattering_by_density_of_states_microvolt_per_K": {"300 K": [-385, -195, -53, -16], "600 K": [-472, -277, -102, -27], "900 K": [-507, -327, -143, -41]}, "seebeck_coefficient_by_axis_microvolt_per_K": {"a": {"300 K": [-434, -242, -88, -30], "600 K": [-531, -334, -157, -55], "900 K": [-541, -394, -209, -77]}, "c": {"300 K": [-426, -234, -77, -2], "600 K": [-512, -315, -133, -9], "900 K": [-406, -359, -171, -21]}}, "conductivity_over_relaxation_time_1e18_per_ohm_m_s": {"300 K": [0.1, 1.0, 9.8, 74], "600 K": [0.098, 0.98, 9.4, 73], "900 K": [0.11, 0.93, 8.9, 72]}, "conductivity_over_relaxation_time_by_axis_1e18_per_ohm_m_s": {"a": {"300 K": [0.12, 1.2, 11, 99], "600 K": [0.11, 1.1, 11, 98], "900 K": [0.13, 1.1, 11, 97]}, "c": {"300 K": [0.075, 0.74, 6.5, 24], "600 K": [0.066, 0.65, 5.8, 23], "900 K": [0.073, 0.56, 5.1, 22]}}, "undoped_seebeck_coefficient_microvolt_per_K": {"600 K": -453, "900 K": -311}, "undoped_seebeck_coefficient_with_scattering_by_density_of_states_microvolt_per_K": {"600 K": -841, "900 K": -568}, "undoped_seebeck_coefficient_by_axis_microvolt_per_K": {"a": {"600 K": -670, "900 K": -427}, "c": {"600 K": 14, "900 K": -4}}, "undoped_conductivity_over_relaxation_time_1e18_per_ohm_m_s": {"600 K": 0.0011, "900 K": 0.052}, "undoped_conductivity_over_relaxation_time_by_axis_1e18_per_ohm_m_s": {"a": {"600 K": 0.0012, "900 K": 0.057}, "c": {"600 K": 0.0011, "900 K": 0.043}}, "undoped_carriers_of_each_sign_per_cm3": {"600 K": 8900000000000000.0, "900 K": 4.4e+17}, "fermi_level_above_the_conduction_band_bottom_eV": {"300 K": [-0.06, 0.0, 0.12, 0.45], "600 K": [-0.19, -0.06, 0.09, 0.45], "900 K": [-0.32, -0.15, 0.06, 0.44]}, "conductivity_mass_in_electron_masses": {"300 K": [0.27, 0.27, 0.29, 0.38], "600 K": [0.29, 0.29, 0.3, 0.38], "900 K": [0.3, 0.3, 0.32, 0.39]}, "seebeck_mass_in_electron_masses": {"300 K": [0.62, 0.63, 0.65, 0.89], "600 K": [0.65, 0.65, 0.67, 0.85], "900 K": [0.68, 0.68, 0.7, 0.82]}, "highest_power_factor_over_relaxation_time_1e10_W_per_m_K2_s": {"300 K": 7.7, "600 K": 22, "900 K": 42}, "doping_at_that_power_factor_per_cm3": {"300 K": 4e+19, "600 K": 2e+20, "900 K": 4e+20}, "seebeck_coefficient_at_that_power_factor_microvolt_per_K": {"300 K": -130, "600 K": -126, "900 K": -118}, "gap_of_these_bands_eV": 1.01}, "ground_state": {"method": "r²SCAN+rVV10", "program": "dft", "energy_above_hull_meV_per_atom": 144, "magnetic_order": "none"}, "notes_on_the_results": {"notes": ["HSE06's levels were calculated at every k-point. A rough fit to them, from r²SCAN's bands, served only to choose the first of those k-points.", "The bands have a gap of 1.01 eV, against a gap of 0.53 eV in r²SCAN with spin–orbit coupling.", "Within 0.3 eV of their bottom, the conduction bands have minima at the zone-boundary point k = (0.5, 0, 0.5) (3 valleys). Here k is in the reciprocal axes of the conventional cell. Valleys with a barrier of under 15 meV between them count as one. Where two bands cross, the interpolation can make the crossing look like a valley.", "The sums count the calculated bands' states within 1.2 eV of the band edges, with BoltzTraP2's limit on the Fermi function's argument (fd._FD_XMAX) set to 60. For the second set, our script finds the mean squared velocity at each energy in bins of 0.005 meV, on up to eight randomly shifted k-meshes.", "BoltzTraP2 interpolated the bands from 2,219 k-points that symmetry leaves distinct, and misses further points near the edges by about 1 meV. The crystal's lattice planes lie up to 8.8 Å apart, so each k-point near a band edge was put on a line of 16 across the zone, at right angles to those planes. As a check, the sums were repeated with lines of half as many, and with a Fourier series that is smoother from one line to the next, each time with other random shifts. That changes the given tables of Seebeck coefficients and conductivities by 1% or less, with a coefficient's size taken as at least 86 μV/K and at most 500.", "The undoped crystal's own electrons and holes change the coefficient by 10 μV/K or more up to 10¹⁸ per cm³ at 900 K, and the second set's often at heavier doping and lower temperature too. Those values hang on the gap, and on giving electrons and holes the same relaxation time.", "The undoped values hang on the gap, and the coefficient above all on the assumption that electrons and holes have the same relaxation time. At 600 K they hold only for a perfect crystal, since a real one's defects can outnumber so few carriers. At 300 K so few carriers cross the gap that they aren't given.", "The remaining notes are on the crystal's structure and ground state.", "The crystal lies 144 meV per atom above another structure of this formula, a measured one (COD 8101056) in space group Cc.", "At its size, the gap in r²SCAN+rVV10 is typically 20 to 40% too narrow, by our tests, and can be under half the real one."]}, "run_times": {"this_property": ["r²SCAN single point, 2 runs (5 atoms): 2 s (100 k-points) and 5 s (512 k-points) on 4 vCPUs.", "r²SCAN single point with band energies, 2 runs (5 atoms, 338 k-points): 4 s (bands at 51 k-points) and 5 s (bands at 144 k-points) on 4 vCPUs.", "r²SCAN+SOC single point with band energies, 3 runs (5 atoms, 256 k-points): from 9 s (bands at 60 k-points) to 15 s (bands at 213 k-points) on 16 vCPUs (AMD EPYC), summing to 37 s.", "r²SCAN+SOC single point with band energies, 3 runs (5 atoms, 256 k-points): from 12 s (bands at 14 k-points) to 18 s (bands at 20 k-points) on 4 vCPUs (AMD EPYC), summing to 47 s.", "Gaussian-process model of a hybrid's correction to the bands, 3 runs: 2 to 3 s each on 4 vCPUs (AMD EPYC), summing to 7 s.", "HSE06+SOC single point with band energies, 13 runs (5 atoms, 100 k-points, light settings): from 52 s (bands at 20 k-points) to 5.1 min (bands at 184 k-points) on 16 vCPUs, summing to 39 min.", "BoltzTraP2, band interpolation and Boltzmann transport, 3 runs (5 atoms, 8 bands): from 28 s (1,119 irreducible k-points) to 62 s (2,219 irreducible k-points) on 4 vCPUs (Intel Xeon), summing to 2.3 min.", "BoltzTraP2, band interpolation and search for valleys (5 atoms, 8 bands, 502 irreducible k-points): 7 s on 4 vCPUs (Intel Xeon).", "Together these used 11 vCPU-hours."]}}